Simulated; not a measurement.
{"formula": "Ga2Si2O7", "space_group": "P2_1/c", "property": "Seebeck coefficient against doping and temperature", "of": {"carriers": "holes"}, "method": {"name": "Boltzmann equation at a constant relaxation time, on HSE06's bands with spin–orbit coupling, as our own script fitted them to its levels and r²SCAN's", "program": "The DFT code and BoltzTraP2 26.3.1", "known_error": "In our only tests with gaps over 1 eV in r²SCAN, on three oxides and TiCoSb, whose gaps reach 2.2 eV, it fell short of all 14 measured coefficients, typically by a third. Our checks add no k-points between the lines that a note describes, so a value can occasionally be off by several times what they show, above all where many bands cross near an edge, as in a supercell."}, "notes": ["Each mass is that of one parabolic band with as many holes and the same conductivity or Seebeck coefficient.", "The values without an axis are for grains of all orientations side by side. In so low a symmetry the axes are the conductivity's principal ones, which are found anew at each doping and temperature.", "While one sign of carrier conducts, the coefficient depends on how the relaxation time changes with energy, and not on its length. The second set of values has scattering in proportion to the density of states, which in doped crystals missed measurements by more, nearly always falling short, and sometimes had the wrong sign.", "Doping only moves the Fermi level in the static crystal's bands, which is crude at 10²¹ per cm³. Phonon drag and polarons are left out, and whether the crystal can be so doped or so heated isn't calculated.", "The remaining notes are on the crystal's structure and ground state.", "The gap in r²SCAN is typically 20 to 30% too narrow, by our tests."], "caution": "Some of these results are doubtful; see the notes after them.", "values": {"net_doping_per_cm3": [1e+18, 1e+19, 1e+20, 1e+21], "seebeck_coefficient_microvolt_per_K": {"300 K": [807, 609, 410, 211], "600 K": [850, 652, 453, 253], "900 K": [878, 679, 481, 282]}, "seebeck_coefficient_with_scattering_by_density_of_states_microvolt_per_K": {"300 K": [801, 603, 404, 209], "600 K": [850, 652, 453, 254], "900 K": [882, 684, 485, 287]}, "seebeck_coefficient_by_axis_microvolt_per_K": {"best conducting": {"300 K": [802, 604, 405, 208], "600 K": [851, 652, 454, 255], "900 K": [882, 683, 485, 286]}, "second": {"300 K": [819, 620, 422, 218], "600 K": [845, 646, 447, 245], "900 K": [863, 664, 466, 266]}, "third": {"300 K": [795, 597, 398, 202], "600 K": [860, 661, 463, 266], "900 K": [897, 699, 500, 303]}}, "conductivity_over_relaxation_time_1e18_per_ohm_m_s": {"300 K": [0.0049, 0.049, 0.49, 4.7], "600 K": [0.0038, 0.038, 0.38, 3.7], "900 K": [0.0032, 0.032, 0.31, 3.1]}, "conductivity_over_relaxation_time_by_axis_1e18_per_ohm_m_s": {"best conducting": {"300 K": [0.0064, 0.064, 0.64, 6.2], "600 K": [0.005, 0.05, 0.49, 4.8], "900 K": [0.0041, 0.041, 0.41, 4.0]}, "second": {"300 K": [0.0055, 0.055, 0.55, 5.5], "600 K": [0.0045, 0.045, 0.45, 4.3], "900 K": [0.0035, 0.035, 0.35, 3.4]}, "third": {"300 K": [0.0027, 0.027, 0.27, 2.5], "600 K": [0.0021, 0.021, 0.21, 2.0], "900 K": [0.0018, 0.018, 0.18, 1.8]}}, "fermi_level_below_the_valence_band_top_eV": {"300 K": [-0.19, -0.13, -0.07, 0.0], "600 K": [-0.42, -0.3, -0.18, -0.06], "900 K": [-0.67, -0.49, -0.31, -0.13]}, "conductivity_mass_in_electron_masses": {"300 K": [5.8, 5.8, 5.8, 6.0], "600 K": [7.3, 7.3, 7.4, 7.6], "900 K": [8.9, 8.9, 9.0, 9.2]}, "seebeck_mass_in_electron_masses": {"300 K": [11, 11, 11, 11], "600 K": [7.9, 7.9, 7.9, 7.5], "900 K": [6.5, 6.5, 6.5, 6.3]}, "highest_power_factor_over_relaxation_time_1e10_W_per_m_K2_s": {"300 K": 21, "600 K": 24, "900 K": 24}, "doping_at_that_power_factor_per_cm3": {"300 K": 1e+21, "600 K": 1e+21, "900 K": 1e+21}, "seebeck_coefficient_at_that_power_factor_microvolt_per_K": {"300 K": 211, "600 K": 253, "900 K": 282}, "gap_of_these_bands_eV": 5.83}, "structure": {"cell": {"a": 4.74, "b": 9.414, "c": 5.525, "beta": 102.31}, "sites": [["Ga", "4e", 0.3486, 0.1823, 0.6462], ["Si", "4e", 0.152, 0.6014, 0.3321], ["O", "2a", 0, 0, 0], ["O", "4e", 0.1029, 0.2091, 0.3102], ["O", "4e", 0.2991, 0.5085, 0.1506], ["O", "4e", 0.4044, 0.7018, 0.502]], "relaxed_in": "r²SCAN", "starting_structure": "a calculated one from the Alexandria database"}, "ground_state": {"method": "r²SCAN", "program": "dft", "energy_above_hull_meV_per_atom": 32, "magnetic_order": "none"}, "notes_on_the_results": {"notes": ["The holes are so heavy that they may hop rather than move in bands, which the calculation assumes.", "The bands are r²SCAN's, corrected by a fit to HSE06's own levels at 39 k-points. Near the edges the fit misses a point that is left out of it by about 3 meV, on average.", "The bands have a gap of 5.83 eV, against a gap of 4.62 eV in r²SCAN with spin–orbit coupling.", "Within 0.3 eV of their top, the valence bands have maxima at a point near k = (0.43, 0.35, 0.28) (2 valleys), at the zone-boundary point k = (0.5, 0.5, 0) (one valley, 0.01 eV lower), at a point near k = (0.36, 0, 0.21) (2 valleys, 0.09 eV lower), at the zone-boundary point k = (0.5, 0.5, −0.5) (one valley, 0.17 eV lower) and further off at other points. Here k is in the reciprocal axes of the conventional cell. Valleys with a barrier of under 15 meV between them count as one. Where two bands cross, the interpolation can make the crossing look like a valley.", "The sums count the calculated bands' states within 1.2 eV of the band edges, with BoltzTraP2's limit on the Fermi function's argument (fd._FD_XMAX) set to 60. For the second set, our script finds the mean squared velocity at each energy in bins of 0.005 meV, on up to eight randomly shifted k-meshes.", "BoltzTraP2 interpolated the bands from 653 k-points that symmetry leaves distinct, and misses further points near the edges by about 2 meV. The crystal's lattice planes lie up to 9.4 Å apart, so each k-point near a band edge was put on a line of 12 across the zone, at right angles to those planes. As a check, the sums were repeated with lines of half as many, and with a Fourier series that is smoother from one line to the next, each time with other random shifts. That changes the given tables of Seebeck coefficients and conductivities by 4% or less, with a coefficient's size taken as at least 86 μV/K and at most 500.", "The highest power factor is sought among the dopings of 10¹⁷ to 10²¹ per cm³ that give the coefficient the carriers' own sign, and leave the Fermi level within 0.5 eV of the gap. At 300, 600 and 900 K it is still rising at one of those limits.", "The remaining notes are on the crystal's structure and ground state.", "Learned potentials relaxed some other structures of this formula and put them higher, and DFT didn't calculate them, so one may still be lower."]}, "run_times": {"this_property": ["r²SCAN+SOC single point with band energies, 11 runs (22 atoms, 40 k-points): from 15 s (bands at 9 k-points) to 4.0 min (bands at 90 k-points) on 16 vCPUs, summing to 14 min.", "Gaussian-process model of a hybrid's correction to the bands, 3 runs: 2 s each on 4 vCPUs (AMD EPYC), summing to 6 s.", "HSE06+SOC single point with band energies, 3 runs (22 atoms, 20 k-points, light settings): from 2.1 min (bands at 9 k-points) to 2.9 min (bands at 12 k-points) on 16 vCPUs (AMD EPYC), summing to 7.5 min.", "BoltzTraP2, band interpolation and Boltzmann transport, 3 runs (22 atoms, 14 bands): from 27 s to 34 s (both of those: 653 irreducible k-points) on 4 vCPUs (AMD EPYC), summing to 89 s.", "BoltzTraP2, band interpolation and search for valleys (22 atoms, 14 bands, 210 irreducible k-points): 5 s on 4 vCPUs (AMD EPYC).", "Together these used 5.9 vCPU-hours."]}}